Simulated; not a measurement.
{"formula": "AgInGeTe4", "space_group": "I-4", "property": "point defect", "of": {"defect": "Te vacancy"}, "method": {"name": "HSE06 supercell at one k-point, with the atoms held where r²SCAN+rVV10 left them after a search in PBEsol, and corrected for its size", "program": "VASP 6.6.1, with our DFT code for the band gap and the permittivities, and pydefect 0.10.1 for the correction", "known_error": "Seven anion vacancies' levels were 0.5 eV from measured ones on average."}, "notes": ["Charges from +2 to −2 were calculated, in a supercell of 56 atoms whose images lie 12.3 Å apart. There, at one mean-value k-point, away from Γ, VASP relaxed 14 defect structures with PBEsol, and then, with r²SCAN+rVV10, the best at each charge that the defect held. A relaxation stops, often at its first step in the second functional, once it is predicted to gain under 4 meV more in the first or 8 meV in the second, and that gain is counted. One that runs out of steps may have up to 50 meV left. The size correction (after Kumagai and Oba) uses a static permittivity of 13.3 to 14.3 by axis.", "Only the nearest neighbours are listed, so longer bonds may be left out.", "The remaining notes are on the crystal's structure and ground state.", "r²SCAN+rVV10 puts Cu's and Ag's filled d levels too high, so such a compound's gap is typically 0.6 to 1.1 eV too narrow, and can close.", "With spin–orbit coupling a gap in r²SCAN+rVV10 is usually too narrow, so it needn't be nearer the real one than the gap without."], "caution": "Some of these results are doubtful; see the notes after them.", "values": {"host_band_gap_eV": 1.35, "stable_charges": [2, 0, -1, -2], "transition_levels": [{"charges": "+2/0", "above_valence_band_eV": 0.18, "below_conduction_band_eV": 1.17}, {"charges": "0/-1", "above_valence_band_eV": 0.88, "below_conduction_band_eV": 0.47}, {"charges": "-1/-2", "above_valence_band_eV": 1.0, "below_conduction_band_eV": 0.35}]}, "structure": {"cell": {"a": 6.145, "c": 11.901}, "sites": [["Ag", "2a", 0, 0, 0], ["In", "2c", 0, 0.5, 0.25], ["Ge", "2b", 0, 0, 0.5], ["Te", "8g", 0.2054, 0.2677, 0.6329]], "relaxed_in": "r²SCAN+rVV10", "starting_structure": "a guess, made by putting other elements into another crystal's structure, and relaxing or resizing it with learned potentials"}, "ground_state": {"method": "r²SCAN+rVV10", "program": "our DFT code", "energy_above_hull_meV_per_atom": 0, "magnetic_order": "none"}, "notes_on_the_results": {"notes": ["VASP then ran HSE06 on five of the defect's structures and on the perfect cell, with the atoms held. Those are the states that were stable in r²SCAN or might become so, and the hybrid hasn't tested any other charge. The valence-band top is the perfect cell's highest level, moved by r²SCAN's step from its k-point to the true top, and the gap of 1.3 eV is HSE06's by our DFT code. These values leave out spin–orbit coupling, which narrows the ground state's gap by 0.24 eV.", "As the Fermi level rises through the gap, the defect's charge goes from +2 to 0, then −1, then −2. (+2/0) lies 0.18 eV above the valence-band top and 1.17 eV below the conduction-band bottom. It takes more than one electron at once (negative U), and there the charge +1 lies 0.37 eV higher. (0/−1) lies 0.88 eV above the valence-band top and 0.47 eV below the conduction-band bottom. (−1/−2) lies 1.00 eV above the valence-band top and 0.35 eV below the conduction-band bottom.", "Counting from the valence-band top, the study from r²SCAN+rVV10's energies, in the same gap, has (+2/0) at 0.08 eV; (0/−1) at 0.79 eV; (−1/−2) at 0.90 eV.", "At a charge of +2, one In atom nearby moves 1.2 Å away from the site, and then has 3 Te at 2.73 to 2.77 Å and 1 Ag at 2.99 Å. At a charge of 0, its nearest Ge (at first 2.61 Å away) moves about 0.5 Å inwards, its nearest Ag (at first 2.80 Å away) moves about 0.6 Å outwards, and its nearest In (at first 2.82 Å away) moves about 0.45 Å inwards. At a charge of −1, with one unpaired electron and 42% of the atoms' spin on one In and one Te, its nearest Ge (at first 2.61 Å away) moves about 0.55 Å inwards, its nearest Ag (at first 2.80 Å away) moves about 0.5 Å outwards, and its nearest In (at first 2.82 Å away) moves about 0.6 Å inwards. At a charge of −2, its nearest Ge (at first 2.61 Å away) moves about 0.5 Å inwards, its nearest Ag (at first 2.80 Å away) moves about 0.4 Å inwards, and its nearest In (at first 2.82 Å away) moves about 0.75 Å inwards.", "That near the valence-band top, and at so high a charge, (+2/0) may not lie in the gap at all, given the error of the correction for the cell's size.", "The charge −1 is stable by only 0.06 eV, which is within this method's error, so it may not be stable at all."]}, "run_times": {"this_property": ["Our DFT code, r²SCAN single point, 2 runs (7 atoms): 10 s (4×4×4 k-mesh) and 28 s (200 k-points) on 4 vCPUs (AMD EPYC).", "Our DFT code, r²SCAN single point with band energies, 2 runs (7 atoms, 5×5×5 k-mesh): 14 s (bands at 6 k-points) and 27 s (bands at 87 k-points) on 4 vCPUs (AMD EPYC).", "Our DFT code, HSE06 single point with band energies (7 atoms, 75 k-points, bands at 2 k-points): 72 s on 16 vCPUs (AMD EPYC).", "Our DFT code, HSE06 single point (7 atoms, 75 k-points): 80 s on 16 vCPUs (AMD EPYC).", "Our DFT code, r²SCAN single point with band energies (7 atoms, 75 k-points, bands at 4 k-points): 8 s on 4 vCPUs (AMD EPYC).", "Our DFT code, r²SCAN DFPT Γ-point phonons, permittivity and Born charges with their ground state (7 atoms, 5×5×5 k-mesh, 7×7×7 k-mesh for the density and further k-points of its own for the field's response): 2.8 min on 16 vCPUs (AMD EPYC).", "pydefect, finite-size charge corrections, 18 runs: 2 to 3 s each on 4 vCPUs, summing to 40 s.", "Its runs, timed or not, include those on the perfect crystal, and the semilocal search for the defect's structures."]}}